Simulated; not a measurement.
{"formula": "CrNi2Pd9", "space_group": "P4/mmm", "property": "magnetocrystalline anisotropy and orbital moments", "method": {"name": "r²SCAN with spin–orbit coupling, in the projected form, by second variation, summed by tetrahedra", "program": "dft", "known_error": "On 20 ferromagnetic metals in our tests, given their measured structures and orders, it had the measured easy direction for 16 and the anisotropy constant within a factor of two for 10, but another order can reverse its sign. r²SCAN has no unique form for spins that can tilt. On 60 random magnets with small cells, in the DFT code but with smearing, older PAW data and coarser k-meshes, the spin–orbit part in its multicollinear form, which we trust less, differed from the projected form's by a median of 21%, and had the other sign for 6. In the projected form, second variation came within 10% of self-consistent runs for 56 of the 58 of those that had both."}, "notes": ["In the calculated order, spins are opposed in all of the Ni–Ni pairs at 3.78 Å and in all of the Cr–Cr pairs at 3.85 Å. The real crystal's pattern can be another.", "The anisotropy is for 0 K, and includes the dipolar energy. We haven't tested the orbital moments against measurements.", "The remaining notes are on the crystal's structure and ground state.", "r²SCAN puts the magnetic metals Cr, Fe and Co too low in energy beside many of their compounds, so one that has been made can seem unstable, most of all where that element is among its competing phases.", "r²SCAN can give a metal moments that are too large, or that the real one lacks, and can choose the wrong order."], "structure": {"cell": {"a": 3.852, "c": 11.524}, "sites": [["Cr", "1a", 0, 0, 0], ["Ni", "2g", 0, 0, 0.336], ["Pd", "1c", 0.5, 0.5, 0], ["Pd", "2e", 0, 0.5, 0.5], ["Pd", "2h", 0.5, 0.5, 0.3351], ["Pd", "4i", 0, 0.5, 0.17]], "relaxed_in": "r²SCAN", "starting_structure": "a calculated one from the Alexandria database"}, "values": {"anisotropy_constant_MJ_per_m3": -0.62, "anisotropy_energy_meV_per_magnetic_atom": -0.22, "easy_plane_at_right_angles_to": "c", "direction_is_clear_of_the_k_point_error": true, "orbital_moments_μB": {"spins along c": {"Cr": 0.018, "Ni": 0.104}, "spins along a": {"Cr": 0.023, "Ni": 0.095}}}, "ground_state": {"method": "r²SCAN", "program": "dft", "energy_above_hull_meV_per_atom": 45, "magnetic_order": "antiferromagnetic"}, "notes_on_the_results": {"notes": ["Spin–orbit coupling is added to the collinear state by second variation. In r²SCAN the spin moments within atomic spheres are Cr ±3.33, Ni ±1.13 μB. The magnetic atoms are taken to be those of Cr and Ni.", "The spins lie in the plane at right angles to c. Along c they cost 0.219 meV per magnetic atom more, so K = −0.62 MJ/m³, to within about 0.05 from the k-points and how they are summed.", "In meV per magnetic atom, the energy along a less that along c is made of −0.233 from spin–orbit coupling in second variation with smearing, +0.002 from removing the smearing and +0.012 from the dipolar fields between the atoms (without a sample's shape). Half the change in each element's spin–orbit energy is Cr +0.002, Ni −0.326, Pd +0.100. That splits what two elements cause together equally between them, and would add up to the first part if second order were exact.", "Orbital moments are means over a site's atoms, projected on orthogonalised (Löwdin) atomic orbitals, in second variation, and positive where parallel to the atom's spin.", "The dipolar part is summed over the spin density of the run without spin–orbit coupling. It leaves out each atom's field on itself, taking an atom to be all the points that lie nearest to it.", "In its projected form, r²SCAN sees the spin density only along the direction that is being tested, so a tilt of the spins away from that direction has no exchange field.", "By the DFT code's own check, the state without spin–orbit coupling may be unstable. No lower one was sought, and it could have another anisotropy.", "The finest k-mesh has 1,176 points. The directions' energies are summed on it by tetrahedra, which have no smearing but converge more slowly with the k-mesh. The density, the spin and orbital moments and the elements' shares have a Gaussian smearing of 0.1 eV. The PAW data and the cutoff, of 528 eV, are the defaults of the DFT code."]}, "run_times": {"this_property": ["r²SCAN single point (24 atoms, 147 k-points, spin-polarised): 93 s on 8 vCPUs (Intel Xeon).", "NumPy and SciPy, dipolar sum over the spin density: 14 s on 8 vCPUs (Intel Xeon).", "r²SCAN single point with force-theorem magnetic anisotropy, continued from the converged state (24 atoms, 147 k-points, 1,176-point k-mesh for the non-self-consistent bands, spin-polarised): 8.2 min on 8 vCPUs (Intel Xeon).", "Together these used 80 vCPU-minutes."]}}